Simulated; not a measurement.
{"material": "LiIrSn4", "space_group": "I4/mcm (140)", "method": "Plane-wave PAW DFT in our DFT code, on a perfect, fully ordered crystal, which may really be disordered, or stable only at another pressure or temperature. The main method, r²SCAN, relaxed it at 0 K within its space group, and searched its primitive cell for a lower electronic or magnetic state. Its Fermi surface is in r²SCAN, PBEsol, LAK (the meta-GGA of Lebeda, Aschebrock and Kümmel), HSE06 and r²SCAN with spin–orbit coupling, all from that structure and any moments, with no further search. Spin–orbit coupling is left out unless it's named. The interpolated bands were cut into sheets at a row of energies, for a thermal mean at 295 K, and Chambers's formula was summed over the electrons' semiclassical orbits on them, without magnetic breakdown. Except in any section on phonons, the scattering isn't calculated. Every state is assumed to have either the same mean free path λ or the same relaxation time, whose size then cancels from the weak-field Hall coefficient. In r²SCAN, PBEsol, LAK, HSE06 and r²SCAN with spin–orbit coupling the sheets are the program's coarser ones, since the run with the usual ones failed. The Hall tensors for assumed scattering in r²SCAN, PBEsol, LAK, HSE06 and r²SCAN with spin–orbit coupling, at 295 K, and any bands' parts of them, come instead from further runs, in which our own code summed the weak-field limit of Chambers's formula over the sheets' triangles, with no orbits. Those sheets were cut at the usual accuracy.", "definitions": "The Hall tensor R is that of E = (R B) × J, and is negative for electrons. Its mean is a third of its trace. The Hall density is 1/|eR|, from that mean, and counts the carriers only for a single round pocket. ρλ is the resistivity times an equal path, and its mean is that of the mean conductivity. The Hall mobility is the size of the mean R over the mean resistivity, so in an anisotropic metal it mixes directions. It's left out where the anisotropy is extreme, or puts it above the mobility for every choice of axes. The ballistic conductance is per area of the named plane. x lies along a, y in the plane of a and b, and z at right angles to both.", "tests": "Our tests, as shares of a Hall tensor's largest component (or of 0.5e-10 m³/C, if that is more), for assumed scattering: in the main method, finer meshes and sheets moved about 4,000 metals' tensors at 0 K by a median 0.3%, about one in 100 by over 10%, and the worst by 56%. Our own sum over the triangles stands in for the orbits where the usual sheets failed, where ρλ differs over tenfold between directions, or where the tensors at 0 and 295 K lie very far apart. In PBEsol, VASP with BoltzTraP2 repeated 131 cells of up to 8 atoms within a median 2.5% for equal paths and 5% for equal times, though a tenth were over about 20% off, and the worst 73%. The finer settings moved the mean transverse magnetoresistance at 100 T nm by a median 0.3% of itself and up to 20%, where it's over 0.001%. HSE06's k-mesh is twice as coarse as the others', and neither it nor the phonons' meshes were tested.", "lab_check": "Our Hall coefficients missed their lab check, which was fixed beforehand for equal paths. In 15 nonmagnetic compounds at room temperature, two of them silicides and none an aluminide, the main method's differed from the measured ones by a median 59%, with one sign wrong, and 5 of 14 elements' signs were wrong too. For equal times the compounds' differed by 57%, with no sign wrong. With the phonons' own scattering they differed by 39%, with no sign wrong, in the 14 that gave a value. Most of the measurements are of films or were read off figures, and three doubtful ones were left out. Other studies of three of our worst misses, which we looked for only afterwards, differ from those used by up to tenfold and lie nearer to ours, so these figures may overstate our errors up to twofold.", "series": ["Crystals in I4/mcm with 2 Li, 8 Sn and 2 X in the primitive cell: Hall coefficients"], "doubts": ["Some of these results are doubtful; see the notes after them."], "with_the_phonons'_scattering": "Its phonons weren't calculated, so its stability is unchecked too.", "Hall_coefficient_at_295_K_for_assumed_scattering_1e-10_m3_C": {"r²SCAN": {"equal_mean_free_paths": {"field along a": -7.79, "field along c": -19.3, "mean": -11.6}, "equal_relaxation_times": {"field along a": 9.55, "field along c": 5.31, "mean": 8.13}}, "PBEsol": {"equal_mean_free_paths": {"field along a": -5.01, "field along c": -12.4, "mean": -7.48}, "equal_relaxation_times": {"field along a": 5.0, "field along c": 6.42, "mean": 5.47}}, "LAK": {"equal_mean_free_paths": {"field along a": -8.4, "field along c": -29.5, "mean": -15.4}, "equal_relaxation_times": {"field along a": 17.0, "field along c": 0.522, "mean": 11.5}}, "HSE06": {"equal_mean_free_paths": {"field along a": -8.56, "field along c": -20.9, "mean": -12.7}, "equal_relaxation_times": {"field along a": 10.8, "field along c": 6.2, "mean": 9.3}}, "r²SCAN with spin–orbit coupling": {"equal_mean_free_paths": {"field along a": -9.86, "field along c": -7.47, "mean": -9.07}, "equal_relaxation_times": {"field along a": 17.7, "field along c": 8.95, "mean": 14.8}}}, "its_mean_for_equal_paths": {"sign": "All 5 methods with a value have it negative, though they share that assumption.", "range_across_methods_1e-10_m3_C": 7.92, "as_percent_of_their_mean_size": 70.0, "equal_times_give_the_opposite_sign_in": ["r²SCAN", "PBEsol", "LAK", "HSE06", "r²SCAN with spin–orbit coupling"]}, "by_band_in_r²SCAN_for_equal_paths": {"about": "The bands near the Fermi level, upwards in energy, but for those with next to no part. Two that a screw axis sticks together on a face of the zone count as one.", "bands": [{"percent_of_the_conductivity": 41.6, "part_of_the_mean_Hall_coefficient_1e-10_m3_C": 27.0}, {"percent_of_the_conductivity": 56.1, "part_of_the_mean_Hall_coefficient_1e-10_m3_C": -35.4}, {"percent_of_the_conductivity": 2.3, "part_of_the_mean_Hall_coefficient_1e-10_m3_C": -3.3}, {"percent_of_the_conductivity": 0.0, "part_of_the_mean_Hall_coefficient_1e-10_m3_C": -0.007}]}, "magnetoresistance": {"about": "The rise of the resistivity in a field, in % and to no finer than 0.001, for equal paths. It depends only on the field times the path. A mean is over fields and currents along x, y and z. These values have no lab check.", "transverse_mean": {"r²SCAN": {"100 T nm": 6.1, "1000 T nm": 180.0}, "PBEsol": {"100 T nm": 6.1, "1000 T nm": 180.0}, "LAK": {"100 T nm": 6.1, "1000 T nm": 180.0}, "HSE06": {"100 T nm": 5.9, "1000 T nm": 180.0}, "r²SCAN with spin–orbit coupling": {"100 T nm": 4.7, "1000 T nm": 180.0}}, "longitudinal_mean": {"r²SCAN": {"100 T nm": 3.0, "1000 T nm": 35.0}, "PBEsol": {"100 T nm": 2.9, "1000 T nm": 36.0}, "LAK": {"100 T nm": 2.9, "1000 T nm": 33.0}, "HSE06": {"100 T nm": 2.8, "1000 T nm": 33.0}, "r²SCAN with spin–orbit coupling": {"100 T nm": 1.7, "1000 T nm": 25.0}}, "in_r²SCAN_at_100_T_nm": {"field along x": {"current along x": 3.9, "current along y": 7.9, "current along z": 5.9}, "field along y": {"current along x": 7.9, "current along y": 3.9, "current along z": 5.9}, "field along z": {"current along x": 4.4, "current along y": 4.4, "current along z": 1.2}}}, "Fermi_surface": {"r²SCAN": {"rho_lambda_1e-16_ohm_m2": {"along a": 69.6, "along c": 21.7, "mean": 40.1}, "mean_speed_1e5_m_s": 6.31, "ballistic_conductance_1e15_S_m2": {"(001)": 0.269, "(100)": 0.118, "(110)": 0.124, "(101)": 0.184, "(111)": 0.166}}, "PBEsol": {"rho_lambda_1e-16_ohm_m2": {"along a": 61.4, "along c": 20.5, "mean": 36.9}, "mean_speed_1e5_m_s": 6.07, "ballistic_conductance_1e15_S_m2": {"(001)": 0.287, "(100)": 0.133, "(110)": 0.139, "(101)": 0.199, "(111)": 0.181}}, "LAK": {"rho_lambda_1e-16_ohm_m2": {"along a": 79.4, "along c": 23.1, "mean": 43.8}, "mean_speed_1e5_m_s": 6.28, "ballistic_conductance_1e15_S_m2": {"(001)": 0.25, "(100)": 0.104, "(110)": 0.111, "(101)": 0.168, "(111)": 0.15}}, "HSE06": {"rho_lambda_1e-16_ohm_m2": {"along a": 71.0, "along c": 21.2, "mean": 39.9}, "mean_speed_1e5_m_s": 6.96, "ballistic_conductance_1e15_S_m2": {"(001)": 0.273, "(100)": 0.116, "(110)": 0.123, "(101)": 0.185, "(111)": 0.166}}, "r²SCAN with spin–orbit coupling": {"rho_lambda_1e-16_ohm_m2": {"along a": 81.4, "along c": 27.2, "mean": 48.9}, "mean_speed_1e5_m_s": 5.64, "ballistic_conductance_1e15_S_m2": {"(001)": 0.216, "(100)": 0.101, "(110)": 0.105, "(101)": 0.15, "(111)": 0.137}}}, "at_0_K": {"Hall_coefficient_1e-10_m3_C": {"r²SCAN": {"equal_mean_free_paths": {"field along a": -18.4, "field along c": -15.6, "mean": -17.4}, "equal_relaxation_times": {"field along a": 5.66, "field along c": 8.7, "mean": 6.67}}, "LAK": {"equal_mean_free_paths": {"field along a": -27.3, "field along c": -34.6, "mean": -29.7}, "equal_relaxation_times": {"field along a": 15.7, "field along c": 2.38, "mean": 11.2}}, "r²SCAN with spin–orbit coupling": {"equal_mean_free_paths": {"field along a": -25.6, "field along c": -6.81, "mean": -19.3}, "equal_relaxation_times": {"field along a": 18.6, "field along c": 9.14, "mean": 15.4}}}, "largest_change_of_a_component_with_finer_meshes_and_sheets_in_r²SCAN": {"equal_mean_free_paths": {"1e-10_m3_C": 0.086, "percent_of_the_largest_component": 0.5}, "equal_relaxation_times": {"1e-10_m3_C": 0.042, "percent_of_the_largest_component": 0.5}}}, "copper_calculated_likewise": {"Hall_coefficient_at_295_K_1e-10_m3_C": {"with_the_phonons'_scattering": {"r²SCAN": -0.399, "PBEsol": -0.389, "RPBE": -0.477}, "equal_mean_free_paths": {"r²SCAN": -0.357, "PBEsol": -0.358, "LAK": -0.35, "HSE06": -0.375}, "equal_relaxation_times": {"r²SCAN": -0.452, "PBEsol": -0.453, "LAK": -0.444, "HSE06": -0.472}}, "transverse_magnetoresistance_at_100_T_nm_percent": {"r²SCAN": 0.027, "PBEsol": 0.027, "LAK": 0.027, "HSE06": 0.028}}, "structure_in_r²SCAN": {"conventional_cell": {"lengths_A": [6.6242, 6.6242, 11.398], "angles_deg": [90.0, 90.0, 90.0]}, "primitive_vectors_A": [[-3.3121, 3.3121, 5.699], [3.3121, -3.3121, 5.699], [3.3121, 3.3121, -5.699]], "fractional_sites": [["Li", 0.0, 0.0, 0.0], ["Li", 0.5, 0.5, 0.0], ["Ir", 0.25, 0.25, 0.0], ["Ir", 0.75, 0.75, 0.0], ["Sn", 0.7929, 0.2929, 0.8159], ["Sn", 0.477, 0.977, 0.1841], ["Sn", 0.2929, 0.477, 0.5], ["Sn", 0.977, 0.7929, 0.5], ["Sn", 0.023, 0.2071, 0.5], ["Sn", 0.7071, 0.523, 0.5], ["Sn", 0.523, 0.023, 0.8159], ["Sn", 0.2071, 0.7071, 0.1841]]}, "notes_on_the_results": {"doubts": ["The mean Hall coefficient's sign depends on the scattering: r²SCAN's for equal paths is the opposite of that for equal times, and so may be wrong.", "In r²SCAN its bands' parts of the mean Hall coefficient for equal paths nearly cancel, so unequal scattering could change even its sign.", "In r²SCAN its ρλ differs 3.2-fold between directions, so a polycrystal's Hall coefficient can lie far from this mean."]}, "run_times": ["r²SCAN relaxation of the crystal, with a search for lower electronic states, in our DFT code (12 atoms): 448 s on 32 vCPUs (AMD EPYC).", "r²SCAN Fermi sheets at 295 K, with their orbits in a magnetic field, in our DFT code, in which at least one calculation stopped for want of memory: 65 s on 16 vCPUs (AMD EPYC).", "r²SCAN Fermi sheets at 295 K, with their orbits in a magnetic field, in our DFT code (12 atoms): 131 s on 16 vCPUs (Intel Xeon).", "r²SCAN Fermi sheets at 0 K, with their orbits in a magnetic field, in our DFT code, 2 runs (12 atoms): 55 to 130 s each on 16 vCPUs (AMD EPYC).", "PBEsol Fermi sheets at 295 K, with their orbits in a magnetic field, in our DFT code, in which at least one calculation stopped for want of memory: 160 s on 16 vCPUs (Intel Xeon).", "PBEsol Fermi sheets at 295 K, with their orbits in a magnetic field, in our DFT code (12 atoms): 97 s on 16 vCPUs (Intel Xeon).", "LAK Fermi sheets at 295 K, with their orbits in a magnetic field, in our DFT code, in which at least one calculation stopped for want of memory: 101 s on 16 vCPUs (Intel Xeon).", "LAK Fermi sheets at 295 K, with their orbits in a magnetic field, in our DFT code (12 atoms): 97 s on 16 vCPUs (Intel Xeon).", "LAK Fermi sheets at 0 K, with their orbits in a magnetic field, in our DFT code (12 atoms): 66 s on 16 vCPUs (Intel Xeon).", "HSE06 Fermi sheets at 295 K, with their orbits in a magnetic field, in our DFT code, in which at least one calculation stopped for want of memory: 140 s on 16 vCPUs (Intel Xeon).", "HSE06 Fermi sheets at 295 K, with their orbits in a magnetic field, in our DFT code (12 atoms): 128 s on 16 vCPUs (AMD EPYC 9755).", "r²SCAN with spin–orbit coupling Fermi sheets at 295 K, with their orbits in a magnetic field, in our DFT code, in which at least one calculation stopped for want of memory: 617 s on 16 vCPUs (Intel Xeon).", "r²SCAN with spin–orbit coupling Fermi sheets at 295 K, with their orbits in a magnetic field, in our DFT code (12 atoms): 113 s on 16 vCPUs (AMD EPYC).", "r²SCAN with spin–orbit coupling Fermi sheets at 0 K, with their orbits in a magnetic field, in our DFT code (12 atoms): 270 s on 16 vCPUs (Intel Xeon).", "r²SCAN Fermi sheets at 295 K, for the sum over their triangles, in our DFT code (12 atoms): 937 s on 16 vCPUs (Intel Xeon).", "PBEsol Fermi sheets at 295 K, for the sum over their triangles, in our DFT code (12 atoms): 863 s on 16 vCPUs (Intel Xeon).", "LAK Fermi sheets at 295 K, for the sum over their triangles, in our DFT code (12 atoms): 628 s on 16 vCPUs (AMD EPYC).", "HSE06 Fermi sheets at 295 K, for the sum over their triangles, in our DFT code (12 atoms): 1,024 s on 16 vCPUs (AMD EPYC).", "r²SCAN with spin–orbit coupling Fermi sheets at 295 K, for the sum over their triangles, in our DFT code (12 atoms): 3,014 s on 16 vCPUs (Intel Xeon)."]}